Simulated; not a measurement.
{"formula": "CsEuBr3", "space_group": "Pnma", "property": "surface energy and band edges", "of": {"face": "(0 1 0)", "terminations": ["CsBr, with Br at 2.51 Å beneath it as cut", "Br, with Eu at 0.41 Å beneath it as cut"]}, "method": {"name": "r²SCAN+rVV10 on a slab, with HSE06 for the band edges that are marked so", "program": "our DFT code", "known_error": "Magnets with a gap are untested, and on ten faces of other crystals ionisation energies were on average 0.8 eV too low in r²SCAN and 0.4 eV off in HSE06, and up to 1.7 and 1.1 too low."}, "notes": ["The slab was started in the crystal's magnetic order, and no other was tried at the face.", "The moments are sizes, for each element's outermost atoms, however deep those lie. Each is within a sphere whose radius is about 0.4 of its atom's shortest bond, so a change in that bond at the face changes the value by that alone.", "The cut breaks 9.0 Cs–Br (3.62 to 3.94 Å) and 3.0 Eu–Br (2.97 Å) bonds per nm², for the two new faces together.", "The slab's two sides differ, so its energy and stress are their means, and any pair of numbers is in the order of the terminations.", "The slab's atoms weren't shaken in DFT, so any distortion that orders the orbitals at the face may have been missed. In our tests with a U on six faces whose ions have a choice of orbitals, shaking lowered two surface energies, by 12 and 23%.", "The slab is bare and stoichiometric. A learned potential (PET-OMat) chose its cut and starting positions, from which r²SCAN+rVV10 relaxed it, with its middle held. A reconstruction may have been missed.", "The remaining notes are on the crystal's structure and ground state.", "r²SCAN can make the volume of a compound of divalent Eu 5% too small.", "r²SCAN puts europium's filled 4f states too high, so the real gap may be much wider than r²SCAN's.", "r²SCAN+rVV10 can choose the wrong magnetic order, or give one to a crystal that really has none."], "caution": "The crystal's structure or ground state is in some doubt; see the notes after the results.", "structure": {"cell": {"a": 8.345, "b": 11.693, "c": 8.01}, "sites": [["Cs", "4c", 0.0612, 0.25, 0.4818], ["Eu", "4a", 0, 0, 0], ["Br", "4c", 0.4924, 0.25, 0.5681], ["Br", "8d", 0.1998, 0.5352, 0.6959]], "relaxed_in": "r²SCAN+rVV10", "starting_structure": "a measured one from the Crystallography Open Database", "slab": {"atoms": 40, "thickness_A": 23.4, "surface_cell": {"a": 8.01, "b": 8.34, "gamma": 90.0}}}, "values": {"mean_surface_energy_J_per_m2": 0.28, "ionisation_energy_eV": [2.42, 2.99], "electron_affinity_eV": [1.08, 1.65], "ionisation_energy_hse06_eV": [4.23, 4.74], "electron_affinity_hse06_eV": [0.91, 1.42], "mean_tensile_surface_stress_averaged_over_directions_N_per_m": 0.2, "outer_atoms_move_out_from_slab_middle_A": [{"Cs": -0.29, "Br": 0.05}, {"Br": 0.01}], "moment_within_spheres_of_topmost_atoms_μB": [{"Eu": 6.88}, {"Eu": 6.89}], "their_moment_within_spheres_in_the_crystal_μB": [{"Eu": 6.89}, {"Eu": 6.89}]}, "ground_state": {"method": "r²SCAN+rVV10", "program": "our DFT code", "energy_above_hull_meV_per_atom": 19, "magnetic_order": "ferromagnetic", "kind_of_order_is_decided_in_this_method": false}, "notes_on_the_results": {"notes": ["The band edges in HSE06 rest on its gap for the crystal, of 3.32 eV. With divalent europium this gap depends on the code: VASP's is usually about 0.3 eV narrower than our DFT code's.", "Another cut of this face gives 0.38 J/m².", "The remaining notes are on the crystal's structure and ground state.", "The magnetic order is undecided, since the lowest states are too close to rank with confidence.", "The gap depends on the order: in r²SCAN+rVV10 and on the same k-points, another state, with opposed spins and no net moment, has a gap that is 0.08 eV wider."]}, "run_times": {"this_property": ["The learned potential PET-OMat, first guess at the structure, which DFT may not use (20 atoms): 11 s on 4 vCPUs (AMD EPYC).", "The learned potential PET-OMat, screening and relaxations of candidate slabs, 4 runs (at most 96 atoms): from 38 s (1 face) to 5.5 min (12 faces) on 16 vCPUs (AMD EPYC), summing to 8.3 min.", "Our DFT code, r²SCAN+rVV10 single point, 16 runs (spin-polarised): from 14 s (20 atoms, 3×3×3 k-mesh) to 1.8 min (60 atoms, 6 k-points, cell with vacuum) on 16 vCPUs (AMD EPYC), summing to 12 min.", "Our DFT code, r²SCAN+rVV10 relaxation in a fixed cell, 8 runs (4 k-points, spin-polarised, cell with vacuum): from 34 s (20 atoms, 4 steps) to 2.0 min (60 atoms, 5 steps) on 16 vCPUs (AMD EPYC), summing to 11 min.", "Our DFT code, r²SCAN+rVV10 single point with band energies, 5 runs (spin-polarised): from 14 s (20 atoms, 12 k-points, bands at 1 k-point) to 5.9 min (60 atoms, 6 k-points, bands at 14 k-points, cell with vacuum) on 16 vCPUs (AMD EPYC), summing to 17 min.", "Our DFT code, HSE06 single point with band energies (20 atoms, 12 k-points, bands at 1 k-point, spin-polarised): 35 s on 32 vCPUs (AMD EPYC).", "Our DFT code, HSE06 single point, 4 runs (4 k-points, spin-polarised, cell with vacuum): from 70 s (20 atoms) to 4.2 min (40 atoms) on 16 vCPUs (AMD EPYC), summing to 11 min.", "Together these used 16 vCPU-hours.", "These runs were for 4 cuts of its faces together."]}}